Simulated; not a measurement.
{"formula": "Ni2B", "space_group": "I4/mcm", "property": "Bader charges", "method": {"name": "r²SCAN, with Bader's analysis of the density", "program": "our DFT code", "known_error": "In our tests on over 100 crystals, our DFT code's and VASP's mean charges of an element differed by 0.01 e in the median, and by about 0.3 e at most, in perchlorates, where our DFT code's match a calculation with all the electrons."}, "notes": ["A Bader charge is not an oxidation state: in a salt it's usually smaller, and in an alloy it also counts how the atoms share the space.", "Our own script averages the atoms' charges, and gives any maximum of the density on a bond between two like atoms of a non-metal or metalloid to those atoms.", "Electrons between the atoms, as in an electride, count as an atom's unless the density has a maximum there."], "caution": "The crystal's structure or ground state is in some doubt; see the notes after the results.", "values": {"mean_charges_e": {"Ni": 0.1, "B": -0.2}, "mean_basin_volumes_Å3": {"Ni": 9.4, "B": 6.8}}, "structure": {"cell": {"a": 4.927, "c": 4.215}, "sites": [["Ni", "8h", 0.169, 0.669, 0], ["B", "4a", 0, 0, 0.25]], "relaxed_in": "r²SCAN", "starting_structure": "a measured one from the Crystallography Open Database"}, "ground_state": {"method": "r²SCAN", "program": "our DFT code", "energy_above_hull_meV_per_atom": 0, "magnetic_order": "none"}, "notes_on_the_results": {"notes": ["The remaining notes are on the crystal's structure and ground state.", "Learned potentials relaxed some other structures of this formula and put them higher, and DFT didn't calculate them, so one may still be lower."]}, "run_times": {"this_property": ["Our DFT code, r²SCAN single point with Bader charges (6 atoms, 12×12×12 k-mesh): 27 s on 4 vCPUs (Intel Xeon)."]}}